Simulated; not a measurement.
{"material": "amorphous Y₀.₆Si₀.₄O₁.₇ on 4H-SiC", "family": "amorphous insulators on GaN and silicon carbide", "design": {"channel": "4H-SiC", "host": "Y", "guest": "Si", "share": 0.4, "nitrogen": 0}, "what": "one periodic stack of amorphous Y₀.₆Si₀.₄O₁.₇ and 4H-SiC(0001), with two interfaces", "formula": "Y22C120H24O75Si135", "method": "Quenched from the melt with the learned potential PET-MAD, and partly relaxed in r²SCAN with the channel's inner planes held. The barriers use this stack's line-up, HSE06 edges for the channel, and dielectric-dependent PBE0 edges for the vibrating glass. The channel is two mirrored halves, whose backs are capped with hydrogen and face each other across a gap.", "check_against_measurements": {"summary": "Barriers for holes were compared with 18 photoemission values from three groups, mostly of simple oxides on GaN. A change of insulator within one group's values was 0.63 eV off, against 1.03 eV for predicting no change, but among the metal oxides alone it was hardly better than predicting no change. Barriers for electrons failed the same check (1.6 eV off, no better than no change), and oxynitrides, the interface's own dipole and the other properties are unchecked.", "properties": {"barrier for holes": {"bar": "missed, with an error in a change of 0.63 eV, where 0.5 was allowed and predicting no change gives 1.03", "least_change_taken_as_resolved": "0.65 eV"}}, "failed": {"barrier for electrons": "an error in a change of 1.63 eV, against a bar of 0.50 and 1.60 for predicting no change"}}, "known_limit": "Against 12 measured cases on GaN and SiC, ten of this method's conduction edges were within about 0.8 eV, as often high as low. MgO's was about 3 eV too low, and that of an oxide of Al and Ti 1.5 eV too high. So a change in the barrier for electrons between insulators was no better than predicting none.", "caveats": ["By our own rule, a cell is partly crystallised if its cations' strongest Bragg peak is over half a perfect crystal's. Glassy ones have 0.15 to 0.4 of it, and some lie between.", "The hybrid's gaps of these glasses can miss those of real films by about 2 eV either way. Silica's is 9.9 eV against a measured 8.9 (Afanas'ev and Stesmans, 2000), and MgO's barriers on GaN are 2.3 eV for holes and 0.1 for electrons, against a measured 1.2 and 2.8 (Supardan and colleagues, 2019)."], "quench_ps": 13.8, "partly_crystallised": false, "strongest_bragg_peak_of_the_cations": 0.201, "barriers_ev": {"electrons": 1.644, "holes": 2.127}, "r2scan_gap_at_one_k_point_ev": 2.53, "largest_force_left_ev_angstrom": 0.457, "structure_from_learned_potential": {"lattice_angstrom": [[9.228, 5.328, 0.0], [-9.228, 5.328, 0.0], [0.0, 0.0, 45.631]], "sites_fractional": [["Si", 0.002, 0.5026, 0.6], ["Si", 0.1626, 0.8352, 0.6033], ["Si", 0.9906, 0.0008, 0.6027], ["Si", 0.1625, 0.3353, 0.5999], ["Si", 0.333, 0.6755, 0.6004], ["Si", 0.3339, 0.1681, 0.605], ["Si", 0.5, 0.5033, 0.6], ["Si", 0.6638, 0.8335, 0.5982], ["Si", 0.5094, 0.0067, 0.6004], ["Si", 0.6701, 0.332, 0.6], ["Si", 0.8291, 0.6655, 0.6021], ["Si", 0.8368, 0.1738, 0.5969], ["C", 0.1645, 0.6718, 0.5871], ["C", 0.3348, 0.0017, 0.5896], ["C", 0.1649, 0.166, 0.5898], ["C", 0.3312, 0.5028, 0.5873], ["C", 0.5005, 0.8377, 0.5859], ["C", 0.4997, 0.3327, 0.5884], ["C", 0.6666, 0.6677, 0.5861], ["C", 0.8321, 0.0029, 0.586], ["C", 0.669, 0.1693, 0.585], ["C", 0.8338, 0.5018, 0.5872], ["C", 0.9966, 0.836, 0.589], ["C", 0.002, 0.3379, 0.5847], ["Si", 0.1661, 0.668, 0.5457], ["Si", 0.3333, 0.0003, 0.5466], ["Si", 0.1666, 0.1659, 0.5465], ["Si", 0.3327, 0.5005, 0.5456], ["Si", 0.4997, 0.8341, 0.5449], ["Si", 0.4994, 0.3325, 0.5461], ["Si", 0.6669, 0.6665, 0.5451], ["Si", 0.8336, 0.0003, 0.5448], ["Si", 0.6666, 0.1669, 0.5444], ["Si", 0.8334, 0.5006, 0.5456], ["Si", 0.9994, 0.8339, 0.5464], ["Si", 0.0007, 0.3346, 0.5443], ["C", 0.1667, 0.5, 0.5317], ["C", 0.3333, 0.8333, 0.5317], ["C", 0.1667, 1.0, 0.5317], ["C", 0.3333, 0.3333, 0.5317], ["C", 0.5, 0.6667, 0.5317], ["C", 0.5, 0.1667, 0.5317], ["C", 0.6667, 0.5, 0.5317], ["C", 0.8333, 0.8333, 0.5317], ["C", 0.6667, 1.0, 0.5317], ["C", 0.8333, 0.3333, 0.5317], ["C", 0.0, 0.6667, 0.5317], ["C", 0.0, 0.1667, 0.5317], ["Si", 0.1667, 0.5, 0.4902], ["Si", 0.3333, 0.8333, 0.4902], ["Si", 0.1667, 1.0, 0.4902], ["Si", 0.3333, 0.3333, 0.4902], ["Si", 0.5, 0.6667, 0.4902], ["Si", 0.5, 0.1667, 0.4902], ["Si", 0.6667, 0.5, 0.4902], ["Si", 0.8333, 0.8333, 0.4902], ["Si", 0.6667, 1.0, 0.4902], ["Si", 0.8333, 0.3333, 0.4902], ["Si", 0.0, 0.6667, 0.4902], ["Si", 0.0, 0.1667, 0.4902], ["C", 0.1667, 0.6667, 0.4764], ["C", 0.3333, 0.0, 0.4764], ["C", 0.1667, 0.1667, 0.4764], ["C", 0.3333, 0.5, 0.4764], ["C", 0.5, 0.8333, 0.4764], ["C", 0.5, 0.3333, 0.4764], ["C", 0.6667, 0.6667, 0.4764], ["C", 0.8333, 0.0, 0.4764], ["C", 0.6667, 0.1667, 0.4764], ["C", 0.8333, 0.5, 0.4764], ["C", 0.0, 0.8333, 0.4764], ["C", 0.0, 0.3333, 0.4764], ["Si", 0.1667, 0.6667, 0.435], ["Si", 0.3333, 0.0, 0.435], ["Si", 0.1667, 0.1667, 0.435], ["Si", 0.3333, 0.5, 0.435], ["Si", 0.5, 0.8333, 0.435], ["Si", 0.5, 0.3333, 0.435], ["Si", 0.6667, 0.6667, 0.435], ["Si", 0.8333, 0.0, 0.435], ["Si", 0.6667, 0.1667, 0.435], ["Si", 0.8333, 0.5, 0.435], ["Si", 0.0, 0.8333, 0.435], ["Si", 0.0, 0.3333, 0.435], ["C", 1.0, 0.5, 0.4214], ["C", 0.1667, 0.8333, 0.4214], ["C", 0.0, 0.0, 0.4214], ["C", 0.1667, 0.3333, 0.4214], ["C", 0.3333, 0.6667, 0.4214], ["C", 0.3333, 0.1667, 0.4214], ["C", 0.5, 0.5, 0.4214], ["C", 0.6667, 0.8333, 0.4214], ["C", 0.5, 1.0, 0.4214], ["C", 0.6667, 0.3333, 0.4214], ["C", 0.8333, 0.6667, 0.4214], ["C", 0.8333, 0.1667, 0.4214], ["Si", 1.0, 0.5, 0.3798], ["Si", 0.1667, 0.8333, 0.3798], ["Si", 0.0, 0.0, 0.3798], ["Si", 0.1667, 0.3333, 0.3798], ["Si", 0.3333, 0.6667, 0.3798], ["Si", 0.3333, 0.1667, 0.3798], ["Si", 0.5, 0.5, 0.3798], ["Si", 0.6667, 0.8333, 0.3798], ["Si", 0.5, 1.0, 0.3798], ["Si", 0.6667, 0.3333, 0.3798], ["Si", 0.8333, 0.6667, 0.3798], ["Si", 0.8333, 0.1667, 0.3798], ["C", 0.1667, 0.6667, 0.366], ["C", 0.3333, 0.0, 0.366], ["C", 0.1667, 0.1667, 0.366], ["C", 0.3333, 0.5, 0.366], ["C", 0.5, 0.8333, 0.366], ["C", 0.5, 0.3333, 0.366], ["C", 0.6667, 0.6667, 0.366], ["C", 0.8333, 0.0, 0.366], ["C", 0.6667, 0.1667, 0.366], ["C", 0.8333, 0.5, 0.366], ["C", 0.0, 0.8333, 0.366], ["C", 0.0, 0.3333, 0.366], ["H", 0.1667, 0.6667, 0.3426], ["H", 0.3333, 0.0, 0.3426], ["H", 0.1667, 0.1667, 0.3426], ["H", 0.3333, 0.5, 0.3426], ["H", 0.5, 0.8333, 0.3426], ["H", 0.5, 0.3333, 0.3426], ["H", 0.6667, 0.6667, 0.3426], ["H", 0.8333, 0.0, 0.3426], ["H", 0.6667, 0.1667, 0.3426], ["H", 0.8333, 0.5, 0.3426], ["H", 0.0, 0.8333, 0.3426], ["H", 0.0, 0.3333, 0.3426], ["Si", 0.9963, 0.4982, 0.0011], ["Si", 0.1655, 0.8319, 0.0016], ["Si", 0.0005, 0.9966, 0.0004], ["Si", 0.1645, 0.3313, 0.0017], ["Si", 0.3323, 0.6626, 0.9995], ["Si", 0.329, 0.1615, 0.0003], ["Si", 0.4964, 0.4988, 0.9999], ["Si", 0.6639, 0.8306, 0.9976], ["Si", 0.4926, 0.9945, 0.9968], ["Si", 0.665, 0.3333, 0.0017], ["Si", 0.8308, 0.6635, 0.9979], ["Si", 0.8297, 0.1678, 0.9991], ["C", 0.1662, 0.6642, 0.0128], ["C", 0.3324, 0.9983, 0.0144], ["C", 0.1647, 0.1649, 0.0144], ["C", 0.3319, 0.4987, 0.0147], ["C", 0.4981, 0.8309, 0.0122], ["C", 0.4963, 0.3316, 0.0127], ["C", 0.6642, 0.6653, 0.0125], ["C", 0.8317, 0.9995, 0.0112], ["C", 0.6615, 0.1623, 0.013], ["C", 0.8317, 0.4998, 0.0148], ["C", 0.9967, 0.8293, 0.0141], ["C", 0.997, 0.3309, 0.014], ["Si", 0.1668, 0.6663, 0.0551], ["Si", 0.3337, 0.0, 0.0553], ["Si", 0.1664, 0.1661, 0.0555], ["Si", 0.3337, 0.5004, 0.0556], ["Si", 0.4998, 0.833, 0.0544], ["Si", 0.4992, 0.3331, 0.0551], ["Si", 0.6662, 0.6667, 0.0545], ["Si", 0.8327, 0.9999, 0.0544], ["Si", 0.6654, 0.1653, 0.0548], ["Si", 0.8332, 0.5005, 0.0555], ["Si", 0.9991, 0.8324, 0.0552], ["Si", 0.9989, 0.3325, 0.0554], ["C", 0.1667, 0.5, 0.0689], ["C", 0.3333, 0.8333, 0.0689], ["C", 0.1667, 1.0, 0.0689], ["C", 0.3333, 0.3333, 0.0689], ["C", 0.5, 0.6667, 0.0689], ["C", 0.5, 0.1667, 0.0689], ["C", 0.6667, 0.5, 0.0689], ["C", 0.8333, 0.8333, 0.0689], ["C", 0.6667, 1.0, 0.0689], ["C", 0.8333, 0.3333, 0.0689], ["C", 0.0, 0.6667, 0.0689], ["C", 0.0, 0.1667, 0.0689], ["Si", 0.1667, 0.5, 0.1104], ["Si", 0.3333, 0.8333, 0.1104], ["Si", 0.1667, 1.0, 0.1104], ["Si", 0.3333, 0.3333, 0.1104], ["Si", 0.5, 0.6667, 0.1104], ["Si", 0.5, 0.1667, 0.1104], ["Si", 0.6667, 0.5, 0.1104], ["Si", 0.8333, 0.8333, 0.1104], ["Si", 0.6667, 1.0, 0.1104], ["Si", 0.8333, 0.3333, 0.1104], ["Si", 0.0, 0.6667, 0.1104], ["Si", 0.0, 0.1667, 0.1104], ["C", 0.1667, 0.6667, 0.1242], ["C", 0.3333, 0.0, 0.1242], ["C", 0.1667, 0.1667, 0.1242], ["C", 0.3333, 0.5, 0.1242], ["C", 0.5, 0.8333, 0.1242], ["C", 0.5, 0.3333, 0.1242], ["C", 0.6667, 0.6667, 0.1242], ["C", 0.8333, 0.0, 0.1242], ["C", 0.6667, 0.1667, 0.1242], ["C", 0.8333, 0.5, 0.1242], ["C", 0.0, 0.8333, 0.1242], ["C", 0.0, 0.3333, 0.1242], ["Si", 0.1667, 0.6667, 0.1655], ["Si", 0.3333, 0.0, 0.1655], ["Si", 0.1667, 0.1667, 0.1655], ["Si", 0.3333, 0.5, 0.1655], ["Si", 0.5, 0.8333, 0.1655], ["Si", 0.5, 0.3333, 0.1655], ["Si", 0.6667, 0.6667, 0.1655], ["Si", 0.8333, 0.0, 0.1655], ["Si", 0.6667, 0.1667, 0.1655], ["Si", 0.8333, 0.5, 0.1655], ["Si", 0.0, 0.8333, 0.1655], ["Si", 0.0, 0.3333, 0.1655], ["C", 1.0, 0.5, 0.1792], ["C", 0.1667, 0.8333, 0.1792], ["C", 0.0, 0.0, 0.1792], ["C", 0.1667, 0.3333, 0.1792], ["C", 0.3333, 0.6667, 0.1792], ["C", 0.3333, 0.1667, 0.1792], ["C", 0.5, 0.5, 0.1792], ["C", 0.6667, 0.8333, 0.1792], ["C", 0.5, 1.0, 0.1792], ["C", 0.6667, 0.3333, 0.1792], ["C", 0.8333, 0.6667, 0.1792], ["C", 0.8333, 0.1667, 0.1792], ["Si", 1.0, 0.5, 0.2207], ["Si", 0.1667, 0.8333, 0.2207], ["Si", 0.0, 0.0, 0.2207], ["Si", 0.1667, 0.3333, 0.2207], ["Si", 0.3333, 0.6667, 0.2207], ["Si", 0.3333, 0.1667, 0.2207], ["Si", 0.5, 0.5, 0.2207], ["Si", 0.6667, 0.8333, 0.2207], ["Si", 0.5, 1.0, 0.2207], ["Si", 0.6667, 0.3333, 0.2207], ["Si", 0.8333, 0.6667, 0.2207], ["Si", 0.8333, 0.1667, 0.2207], ["C", 0.1667, 0.6667, 0.2345], ["C", 0.3333, 0.0, 0.2345], ["C", 0.1667, 0.1667, 0.2345], ["C", 0.3333, 0.5, 0.2345], ["C", 0.5, 0.8333, 0.2345], ["C", 0.5, 0.3333, 0.2345], ["C", 0.6667, 0.6667, 0.2345], ["C", 0.8333, 0.0, 0.2345], ["C", 0.6667, 0.1667, 0.2345], ["C", 0.8333, 0.5, 0.2345], ["C", 0.0, 0.8333, 0.2345], ["C", 0.0, 0.3333, 0.2345], ["H", 0.1667, 0.6667, 0.258], ["H", 0.3333, 0.0, 0.258], ["H", 0.1667, 0.1667, 0.258], ["H", 0.3333, 0.5, 0.258], ["H", 0.5, 0.8333, 0.258], ["H", 0.5, 0.3333, 0.258], ["H", 0.6667, 0.6667, 0.258], ["H", 0.8333, 0.0, 0.258], ["H", 0.6667, 0.1667, 0.258], ["H", 0.8333, 0.5, 0.258], ["H", 0.0, 0.8333, 0.258], ["H", 0.0, 0.3333, 0.258], ["O", 0.8485, 0.1965, 0.6333], ["O", 0.6535, 0.0184, 0.7504], ["O", 0.8534, 0.3058, 0.6763], ["O", 0.0093, 0.4883, 0.6358], ["O", 0.3833, 0.992, 0.8852], ["O", 0.8032, 0.3538, 0.9183], ["Y", 0.6378, 0.4572, 0.6669], ["Y", 0.3546, 0.8565, 0.9213], ["O", 0.112, 0.4082, 0.6841], ["O", 0.4452, 0.4368, 0.6887], ["O", 0.7926, 0.8444, 0.6843], ["O", 0.8237, 0.6554, 0.963], ["Si", 0.1883, 0.4595, 0.8918], ["O", 0.7004, 0.3965, 0.8146], ["O", 0.3278, 0.6369, 0.9626], ["O", 0.9382, 0.8291, 0.7312], ["O", 0.2464, 0.9278, 0.8327], ["Si", 0.3214, 0.4845, 0.9511], ["O", 0.1998, 0.6181, 0.8943], ["Y", 0.7844, 0.597, 0.8483], ["O", 0.335, 0.1625, 0.6415], ["O", 0.4059, 0.7061, 0.697], ["O", 0.0744, 0.4955, 0.7577], ["Si", 0.1659, 0.9891, 0.9519], ["O", 0.5824, 0.8986, 0.9096], ["Y", 0.0074, 0.2247, 0.8389], ["O", 0.6977, 0.7302, 0.9084], ["Y", 0.9683, 0.7696, 0.6767], ["O", 0.6664, 0.8391, 0.6338], ["O", 0.1719, 0.8468, 0.9656], ["Si", 0.0994, 0.9787, 0.7332], ["O", 0.5795, 0.6137, 0.835], ["O", 0.1452, 0.7018, 0.7029], ["O", 0.7762, 0.3514, 0.7456], ["O", 0.8786, 0.8484, 0.8479], ["O", 0.4774, 0.1842, 0.8419], ["O", 0.1012, 0.1339, 0.7321], ["O", 0.1601, 0.956, 0.9182], ["O", 0.3179, 0.4864, 0.7715], ["Y", 0.1674, 0.6451, 0.8444], ["Y", 0.7264, 0.5373, 0.9208], ["Si", 0.3077, 0.7621, 0.7145], ["O", 0.5808, 0.1864, 0.6833], ["O", 0.6832, 0.3447, 0.9657], ["Y", 0.9511, 0.4662, 0.714], ["O", 0.4439, 0.3473, 0.8032], ["Si", 0.8129, 0.7997, 0.7558], ["O", 0.8274, 0.1972, 0.9627], ["O", 0.8313, 0.561, 0.6937], ["O", 0.6056, 0.4459, 0.8806], ["O", 0.4714, 0.4925, 0.9633], ["Si", 0.697, 0.1788, 0.6587], ["Y", 0.8883, 0.4089, 0.7911], ["O", 0.4159, 0.9372, 0.7107], ["Y", 0.6355, 0.8396, 0.8533], ["Y", 0.0335, 0.8885, 0.811], ["O", 0.0249, 0.9933, 0.9649], ["Si", 0.0023, 0.3529, 0.6549], ["O", 0.2597, 0.6716, 0.7996], ["O", 0.1684, 0.98, 0.6999], ["O", 0.3071, 0.1377, 0.9645], ["O", 0.4273, 0.8121, 0.8445], ["O", 0.5112, 0.1413, 0.7865], ["Y", 0.5525, 0.5962, 0.7894], ["O", 0.6305, 0.889, 0.8009], ["Si", 0.5377, 0.2644, 0.8103], ["O", 0.6486, 0.723, 0.7436], ["Y", 0.8012, 0.1544, 0.9013], ["O", 0.3404, 0.696, 0.6352], ["Y", 0.3418, 0.5379, 0.6638], ["O", 0.2414, 0.1364, 0.8665], ["O", 0.8199, 0.6544, 0.6378], ["O", 0.6821, 0.3146, 0.6358], ["O", 0.3064, 0.4632, 0.9163], ["O", 0.9872, 0.6617, 0.8233], ["Si", 0.6936, 0.8581, 0.9267], ["O", 0.9511, 0.9954, 0.6395], ["O", 0.8582, 0.9641, 0.7667], ["O", 0.1062, 0.1334, 0.8096], ["O", 0.9772, 0.482, 0.9652], ["O", 0.8071, 0.7096, 0.7846], ["Y", 0.2698, 0.2329, 0.6976], ["O", 0.84, 0.1748, 0.7951], ["Y", 0.354, 0.9873, 0.666], ["Y", 0.5628, 0.1732, 0.7362], ["O", 0.3301, 0.729, 0.7485], ["O", 0.1384, 0.3353, 0.6362], ["O", 0.0242, 0.4233, 0.8273], ["O", 0.6617, 0.8302, 0.9617], ["O", 0.9004, 0.6631, 0.8905], ["Y", 0.4128, 0.3758, 0.8576], ["O", 0.2541, 0.4486, 0.86], ["O", 0.7246, 0.0329, 0.6737], ["O", 0.5023, 0.51, 0.6353], ["O", 0.1548, 0.8401, 0.6395], ["O", 0.7935, 0.0751, 0.8587], ["Y", 0.2448, 0.231, 0.7729], ["O", 0.5445, 0.0358, 0.6365], ["O", 0.1803, 0.3474, 0.9658], ["O", 0.3922, 0.2318, 0.7347], ["O", 0.1628, 0.9727, 0.7651], ["Si", 0.8282, 0.3467, 0.9523], ["Y", 0.422, 0.9034, 0.8045], ["Si", 0.2385, 0.5838, 0.7696], ["O", 0.0312, 0.3111, 0.8918], ["Si", 0.749, 0.0203, 0.7792], ["O", 0.4743, 0.9783, 0.9618], ["Y", 0.6226, 0.8705, 0.7129], ["Si", 0.3291, 0.0525, 0.859], ["O", 0.8541, 0.996, 0.9192], ["Y", 0.9582, 0.8861, 0.8938], ["Si", 0.7918, 0.9387, 0.6569]]}, "structure_after_r2scan": {"lattice_angstrom": [[9.228, 5.328, 0.0], [-9.228, 5.328, 0.0], [0.0, 0.0, 45.631]], "sites_fractional": [["Si", 0.0009, 0.5017, 0.5995], ["Si", 0.1665, 0.8353, 0.6027], ["Si", 0.9929, 0.0018, 0.6021], ["Si", 0.1619, 0.3346, 0.6003], ["Si", 0.3335, 0.6729, 0.6013], ["Si", 0.3352, 0.1701, 0.6059], ["Si", 0.5022, 0.5036, 0.6004], ["Si", 0.6648, 0.8338, 0.5982], ["Si", 0.5088, 0.0073, 0.6007], ["Si", 0.6688, 0.3316, 0.6002], ["Si", 0.8319, 0.6675, 0.6009], ["Si", 0.8363, 0.1732, 0.5972], ["C", 0.1665, 0.6704, 0.5872], ["C", 0.3359, 0.0033, 0.5894], ["C", 0.1656, 0.1669, 0.5896], ["C", 0.3322, 0.5024, 0.5879], ["C", 0.4997, 0.8367, 0.5865], ["C", 0.5005, 0.3335, 0.5882], ["C", 0.6677, 0.6688, 0.5859], ["C", 0.8323, 0.003, 0.586], ["C", 0.6688, 0.1692, 0.5853], ["C", 0.8334, 0.5014, 0.587], ["C", 0.0003, 0.8375, 0.5887], ["C", 0.0013, 0.3369, 0.5847], ["Si", 0.1667, 0.6676, 0.5457], ["Si", 0.3337, 0.0007, 0.5467], ["Si", 0.1669, 0.1662, 0.5467], ["Si", 0.3329, 0.5003, 0.5459], ["Si", 0.4993, 0.8338, 0.5453], ["Si", 0.4996, 0.3327, 0.5463], ["Si", 0.6669, 0.6665, 0.5451], ["Si", 0.8336, 0.0005, 0.5449], ["Si", 0.6665, 0.1669, 0.5446], ["Si", 0.8329, 0.5001, 0.5455], ["Si", 0.0003, 0.8344, 0.5462], ["Si", 0.0005, 0.3341, 0.5444], ["C", 0.1667, 0.5, 0.5317], ["C", 0.3333, 0.8333, 0.5317], ["C", 0.1667, 1.0, 0.5317], ["C", 0.3333, 0.3333, 0.5317], ["C", 0.5, 0.6667, 0.5317], ["C", 0.5, 0.1667, 0.5317], ["C", 0.6667, 0.5, 0.5317], ["C", 0.8333, 0.8333, 0.5317], ["C", 0.6667, 1.0, 0.5317], ["C", 0.8333, 0.3333, 0.5317], ["C", 0.0, 0.6667, 0.5317], ["C", 0.0, 0.1667, 0.5317], ["Si", 0.1667, 0.5, 0.4902], ["Si", 0.3333, 0.8333, 0.4902], ["Si", 0.1667, 1.0, 0.4902], ["Si", 0.3333, 0.3333, 0.4902], ["Si", 0.5, 0.6667, 0.4902], ["Si", 0.5, 0.1667, 0.4902], ["Si", 0.6667, 0.5, 0.4902], ["Si", 0.8333, 0.8333, 0.4902], ["Si", 0.6667, 1.0, 0.4902], ["Si", 0.8333, 0.3333, 0.4902], ["Si", 0.0, 0.6667, 0.4902], ["Si", 0.0, 0.1667, 0.4902], ["C", 0.1667, 0.6667, 0.4764], ["C", 0.3333, 0.0, 0.4764], ["C", 0.1667, 0.1667, 0.4764], ["C", 0.3333, 0.5, 0.4764], ["C", 0.5, 0.8333, 0.4764], ["C", 0.5, 0.3333, 0.4764], ["C", 0.6667, 0.6667, 0.4764], ["C", 0.8333, 0.0, 0.4764], ["C", 0.6667, 0.1667, 0.4764], ["C", 0.8333, 0.5, 0.4764], ["C", 0.0, 0.8333, 0.4764], ["C", 0.0, 0.3333, 0.4764], ["Si", 0.1667, 0.6667, 0.435], ["Si", 0.3333, 0.0, 0.435], ["Si", 0.1667, 0.1667, 0.435], ["Si", 0.3333, 0.5, 0.435], ["Si", 0.5, 0.8333, 0.435], ["Si", 0.5, 0.3333, 0.435], ["Si", 0.6667, 0.6667, 0.435], ["Si", 0.8333, 0.0, 0.435], ["Si", 0.6667, 0.1667, 0.435], ["Si", 0.8333, 0.5, 0.435], ["Si", 0.0, 0.8333, 0.435], ["Si", 0.0, 0.3333, 0.435], ["C", 1.0, 0.5, 0.4214], ["C", 0.1667, 0.8333, 0.4214], ["C", 0.0, 0.0, 0.4214], ["C", 0.1667, 0.3333, 0.4214], ["C", 0.3333, 0.6667, 0.4214], ["C", 0.3333, 0.1667, 0.4214], ["C", 0.5, 0.5, 0.4214], ["C", 0.6667, 0.8333, 0.4214], ["C", 0.5, 1.0, 0.4214], ["C", 0.6667, 0.3333, 0.4214], ["C", 0.8333, 0.6667, 0.4214], ["C", 0.8333, 0.1667, 0.4214], ["Si", 1.0, 0.5, 0.3798], ["Si", 0.1667, 0.8333, 0.3798], ["Si", 0.0, 0.0, 0.3798], ["Si", 0.1667, 0.3333, 0.3798], ["Si", 0.3333, 0.6667, 0.3798], ["Si", 0.3333, 0.1667, 0.3798], ["Si", 0.5, 0.5, 0.3798], ["Si", 0.6667, 0.8333, 0.3798], ["Si", 0.5, 1.0, 0.3798], ["Si", 0.6667, 0.3333, 0.3798], ["Si", 0.8333, 0.6667, 0.3798], ["Si", 0.8333, 0.1667, 0.3798], ["C", 0.1667, 0.6667, 0.366], ["C", 0.3333, 0.0, 0.366], ["C", 0.1667, 0.1667, 0.366], ["C", 0.3333, 0.5, 0.366], ["C", 0.5, 0.8333, 0.366], ["C", 0.5, 0.3333, 0.366], ["C", 0.6667, 0.6667, 0.366], ["C", 0.8333, 0.0, 0.366], ["C", 0.6667, 0.1667, 0.366], ["C", 0.8333, 0.5, 0.366], ["C", 0.0, 0.8333, 0.366], ["C", 0.0, 0.3333, 0.366], ["H", 0.1667, 0.6667, 0.3426], ["H", 0.3333, 0.0, 0.3426], ["H", 0.1667, 0.1667, 0.3426], ["H", 0.3333, 0.5, 0.3426], ["H", 0.5, 0.8333, 0.3426], ["H", 0.5, 0.3333, 0.3426], ["H", 0.6667, 0.6667, 0.3426], ["H", 0.8333, 0.0, 0.3426], ["H", 0.6667, 0.1667, 0.3426], ["H", 0.8333, 0.5, 0.3426], ["H", 0.0, 0.8333, 0.3426], ["H", 0.0, 0.3333, 0.3426], ["Si", 0.9967, 0.4961, 0.0004], ["Si", 0.1665, 0.8332, 0.0002], ["Si", 0.0028, 0.997, 0.0007], ["Si", 0.1662, 0.3307, 0.0018], ["Si", 0.3345, 0.6622, 0.9994], ["Si", 0.3311, 0.1618, 0.0003], ["Si", 0.4997, 0.4983, 0.0007], ["Si", 0.6669, 0.8293, 0.9981], ["Si", 0.4945, 0.9932, 0.9974], ["Si", 0.6676, 0.332, 0.0008], ["Si", 0.8321, 0.6625, 0.9979], ["Si", 0.8315, 0.1654, 0.9997], ["C", 0.1671, 0.6644, 0.0118], ["C", 0.3333, 0.9976, 0.0142], ["C", 0.1668, 0.1655, 0.0146], ["C", 0.3334, 0.4984, 0.0148], ["C", 0.5002, 0.8297, 0.0123], ["C", 0.4994, 0.3307, 0.0127], ["C", 0.6665, 0.6648, 0.013], ["C", 0.8334, 0.9983, 0.0117], ["C", 0.663, 0.1616, 0.013], ["C", 0.8329, 0.4985, 0.0144], ["C", 0.9981, 0.8286, 0.0139], ["C", 0.999, 0.3305, 0.014], ["Si", 0.1668, 0.6664, 0.0546], ["Si", 0.3336, 0.9997, 0.055], ["Si", 0.1667, 0.1662, 0.0555], ["Si", 0.3338, 0.5003, 0.0556], ["Si", 0.5, 0.8325, 0.0543], ["Si", 0.4999, 0.3326, 0.0549], ["Si", 0.6667, 0.6665, 0.0546], ["Si", 0.8331, 0.9996, 0.0545], ["Si", 0.6655, 0.1652, 0.0546], ["Si", 0.8334, 0.5002, 0.0552], ["Si", 0.9994, 0.832, 0.055], ["Si", 0.9993, 0.3325, 0.0553], ["C", 0.1667, 0.5, 0.0689], ["C", 0.3333, 0.8333, 0.0689], ["C", 0.1667, 1.0, 0.0689], ["C", 0.3333, 0.3333, 0.0689], ["C", 0.5, 0.6667, 0.0689], ["C", 0.5, 0.1667, 0.0689], ["C", 0.6667, 0.5, 0.0689], ["C", 0.8333, 0.8333, 0.0689], ["C", 0.6667, 1.0, 0.0689], ["C", 0.8333, 0.3333, 0.0689], ["C", 0.0, 0.6667, 0.0689], ["C", 0.0, 0.1667, 0.0689], ["Si", 0.1667, 0.5, 0.1104], ["Si", 0.3333, 0.8333, 0.1104], ["Si", 0.1667, 1.0, 0.1104], ["Si", 0.3333, 0.3333, 0.1104], ["Si", 0.5, 0.6667, 0.1104], ["Si", 0.5, 0.1667, 0.1104], ["Si", 0.6667, 0.5, 0.1104], ["Si", 0.8333, 0.8333, 0.1104], ["Si", 0.6667, 1.0, 0.1104], ["Si", 0.8333, 0.3333, 0.1104], ["Si", 0.0, 0.6667, 0.1104], ["Si", 0.0, 0.1667, 0.1104], ["C", 0.1667, 0.6667, 0.1242], ["C", 0.3333, 0.0, 0.1242], ["C", 0.1667, 0.1667, 0.1242], ["C", 0.3333, 0.5, 0.1242], ["C", 0.5, 0.8333, 0.1242], ["C", 0.5, 0.3333, 0.1242], ["C", 0.6667, 0.6667, 0.1242], ["C", 0.8333, 0.0, 0.1242], ["C", 0.6667, 0.1667, 0.1242], ["C", 0.8333, 0.5, 0.1242], ["C", 0.0, 0.8333, 0.1242], ["C", 0.0, 0.3333, 0.1242], ["Si", 0.1667, 0.6667, 0.1655], ["Si", 0.3333, 0.0, 0.1655], ["Si", 0.1667, 0.1667, 0.1655], ["Si", 0.3333, 0.5, 0.1655], ["Si", 0.5, 0.8333, 0.1655], ["Si", 0.5, 0.3333, 0.1655], ["Si", 0.6667, 0.6667, 0.1655], ["Si", 0.8333, 0.0, 0.1655], ["Si", 0.6667, 0.1667, 0.1655], ["Si", 0.8333, 0.5, 0.1655], ["Si", 0.0, 0.8333, 0.1655], ["Si", 0.0, 0.3333, 0.1655], ["C", 1.0, 0.5, 0.1792], ["C", 0.1667, 0.8333, 0.1792], ["C", 0.0, 0.0, 0.1792], ["C", 0.1667, 0.3333, 0.1792], ["C", 0.3333, 0.6667, 0.1792], ["C", 0.3333, 0.1667, 0.1792], ["C", 0.5, 0.5, 0.1792], ["C", 0.6667, 0.8333, 0.1792], ["C", 0.5, 1.0, 0.1792], ["C", 0.6667, 0.3333, 0.1792], ["C", 0.8333, 0.6667, 0.1792], ["C", 0.8333, 0.1667, 0.1792], ["Si", 1.0, 0.5, 0.2207], ["Si", 0.1667, 0.8333, 0.2207], ["Si", 0.0, 0.0, 0.2207], ["Si", 0.1667, 0.3333, 0.2207], ["Si", 0.3333, 0.6667, 0.2207], ["Si", 0.3333, 0.1667, 0.2207], ["Si", 0.5, 0.5, 0.2207], ["Si", 0.6667, 0.8333, 0.2207], ["Si", 0.5, 1.0, 0.2207], ["Si", 0.6667, 0.3333, 0.2207], ["Si", 0.8333, 0.6667, 0.2207], ["Si", 0.8333, 0.1667, 0.2207], ["C", 0.1667, 0.6667, 0.2345], ["C", 0.3333, 0.0, 0.2345], ["C", 0.1667, 0.1667, 0.2345], ["C", 0.3333, 0.5, 0.2345], ["C", 0.5, 0.8333, 0.2345], ["C", 0.5, 0.3333, 0.2345], ["C", 0.6667, 0.6667, 0.2345], ["C", 0.8333, 0.0, 0.2345], ["C", 0.6667, 0.1667, 0.2345], ["C", 0.8333, 0.5, 0.2345], ["C", 0.0, 0.8333, 0.2345], ["C", 0.0, 0.3333, 0.2345], ["H", 0.1667, 0.6667, 0.258], ["H", 0.3333, 0.0, 0.258], ["H", 0.1667, 0.1667, 0.258], ["H", 0.3333, 0.5, 0.258], ["H", 0.5, 0.8333, 0.258], ["H", 0.5, 0.3333, 0.258], ["H", 0.6667, 0.6667, 0.258], ["H", 0.8333, 0.0, 0.258], ["H", 0.6667, 0.1667, 0.258], ["H", 0.8333, 0.5, 0.258], ["H", 0.0, 0.8333, 0.258], ["H", 0.0, 0.3333, 0.258], ["O", 0.8458, 0.1962, 0.6337], ["O", 0.741, 0.0388, 0.7469], ["O", 0.8508, 0.3047, 0.677], ["O", 0.002, 0.488, 0.6352], ["O", 0.3684, 0.9352, 0.8824], ["O", 0.8129, 0.337, 0.917], ["Y", 0.6693, 0.4801, 0.6658], ["Y", 0.3751, 0.8414, 0.9232], ["O", 0.1124, 0.4257, 0.6828], ["O", 0.4666, 0.4269, 0.689], ["O", 0.8032, 0.8446, 0.683], ["O", 0.8247, 0.652, 0.963], ["Si", 0.2168, 0.4442, 0.8909], ["O", 0.74, 0.3819, 0.8123], ["O", 0.3338, 0.6358, 0.9621], ["O", 0.9765, 0.8375, 0.7263], ["O", 0.2896, 0.9134, 0.8271], ["Si", 0.3292, 0.4817, 0.9518], ["O", 0.2256, 0.6013, 0.8923], ["Y", 0.8268, 0.5841, 0.8479], ["O", 0.3383, 0.1739, 0.6413], ["O", 0.4282, 0.7136, 0.6939], ["O", 0.1306, 0.4783, 0.7555], ["Si", 0.1695, 0.9981, 0.9508], ["O", 0.6013, 0.9065, 0.9122], ["Y", 0.0519, 0.2179, 0.8374], ["O", 0.7121, 0.7302, 0.9084], ["Y", 0.9838, 0.7908, 0.6732], ["O", 0.6678, 0.8385, 0.6339], ["O", 0.1728, 0.8529, 0.964], ["Si", 0.1494, 0.9655, 0.7287], ["O", 0.6284, 0.5921, 0.8254], ["O", 0.1889, 0.7037, 0.7111], ["O", 0.8248, 0.3732, 0.7482], ["O", 0.9108, 0.8257, 0.8438], ["O", 0.537, 0.1431, 0.8414], ["O", 0.1793, 0.1305, 0.7254], ["O", 0.1616, 0.9809, 0.9166], ["O", 0.3727, 0.4631, 0.7726], ["Y", 0.2163, 0.651, 0.8449], ["Y", 0.7429, 0.5385, 0.9202], ["Si", 0.3504, 0.7582, 0.7211], ["O", 0.5786, 0.177, 0.6845], ["O", 0.6877, 0.3387, 0.9645], ["Y", 0.9845, 0.4825, 0.7146], ["O", 0.4772, 0.2981, 0.8034], ["Si", 0.8615, 0.7963, 0.7539], ["O", 0.8305, 0.189, 0.9633], ["O", 0.8689, 0.581, 0.6914], ["O", 0.636, 0.4447, 0.878], ["O", 0.4775, 0.4917, 0.9645], ["Si", 0.6937, 0.1752, 0.6592], ["Y", 0.9574, 0.4322, 0.7928], ["O", 0.461, 0.9322, 0.7189], ["Y", 0.685, 0.8245, 0.8432], ["Y", 0.0736, 0.8785, 0.8079], ["O", 0.0293, 0.9977, 0.9655], ["Si", 0.9992, 0.3564, 0.6548], ["O", 0.2854, 0.6371, 0.7996], ["O", 0.212, 0.9495, 0.6962], ["O", 0.3116, 0.1424, 0.9644], ["O", 0.4727, 0.796, 0.8405], ["O", 0.5697, 0.1172, 0.7853], ["Y", 0.6187, 0.5264, 0.7815], ["O", 0.6874, 0.9151, 0.7991], ["Si", 0.5852, 0.2314, 0.8102], ["O", 0.6941, 0.7171, 0.7436], ["Y", 0.8312, 0.1473, 0.8993], ["O", 0.339, 0.6879, 0.6372], ["Y", 0.3428, 0.5104, 0.6661], ["O", 0.3019, 0.1329, 0.8605], ["O", 0.8276, 0.663, 0.6366], ["O", 0.6783, 0.313, 0.6363], ["O", 0.3287, 0.4571, 0.9173], ["O", 0.0274, 0.6495, 0.8216], ["Si", 0.708, 0.8571, 0.9276], ["O", 0.9532, 0.9933, 0.6389], ["O", 0.9131, 0.9545, 0.7693], ["O", 0.1497, 0.1224, 0.8079], ["O", 0.976, 0.4746, 0.9645], ["O", 0.8713, 0.6931, 0.7783], ["Y", 0.3724, 0.2019, 0.6932], ["O", 0.9126, 0.1878, 0.794], ["Y", 0.3569, 0.8715, 0.6664], ["Y", 0.6279, 0.1785, 0.737], ["O", 0.3993, 0.7114, 0.7513], ["O", 0.1348, 0.3366, 0.6362], ["O", 0.0538, 0.4166, 0.8326], ["O", 0.6688, 0.8247, 0.9623], ["O", 0.9211, 0.6654, 0.8915], ["Y", 0.4506, 0.3667, 0.8521], ["O", 0.2873, 0.4266, 0.8602], ["O", 0.7256, 0.0285, 0.6742], ["O", 0.5108, 0.514, 0.6357], ["O", 0.1644, 0.8307, 0.639], ["O", 0.852, 0.0459, 0.8599], ["Y", 0.2877, 0.2124, 0.7699], ["O", 0.5426, 0.0297, 0.6371], ["O", 0.184, 0.3481, 0.9659], ["O", 0.4731, 0.2513, 0.739], ["O", 0.2027, 0.9536, 0.7613], ["Si", 0.8305, 0.3347, 0.9514], ["Y", 0.4597, 0.878, 0.7999], ["Si", 0.29, 0.5565, 0.7702], ["O", 0.0607, 0.2976, 0.8919], ["Si", 0.8169, 0.0346, 0.7779], ["O", 0.4763, 0.9733, 0.9624], ["Y", 0.6528, 0.8624, 0.7149], ["Si", 0.3687, 0.0292, 0.855], ["O", 0.8702, 0.9927, 0.9213], ["Y", 0.964, 0.8857, 0.8918], ["Si", 0.7947, 0.9399, 0.6563]]}, "definitions": "The barrier for holes is the channel's valence edge less the insulator's, and that for electrons is the insulator's conduction edge less the channel's. By our own rule, the glass's valence edge passes over one filled level for every 20 anions, which in oxides usually puts it 0.2 to 0.7 eV under the highest, and with nitrogen can put it further. Its conduction edge passes over up to as many empty levels that are spread over fewer than ten atoms.", "run_times": ["r²SCAN and HSE06 on the channel's crystal (8 atoms): 8 s on 16 vCPUs (Intel Xeon).", "melt, quench and vibrations of the glass with PET-MAD, 6 runs (108 atoms): 786 to 2,354 s each on 4 vCPUs (AMD EPYC, Intel Xeon).", "r²SCAN relaxation of the glass in the DFT code, 6 runs (108 atoms): 112 to 362 s each on 16 vCPUs (AMD EPYC, Intel Xeon).", "levels of the glass in the DFT code, once with HSE06 and twice with dielectric-dependent PBE0, 6 runs (108 atoms): 221 to 355 s each on 16 vCPUs (AMD EPYC, Intel Xeon).", "melt and quench of the insulator on the channel with PET-MAD, 10 runs (280 atoms): 1,145 to 2,139 s each on 16 vCPUs (AMD EPYC, Intel Xeon).", "r²SCAN relaxation of the stack in the DFT code, 10 runs (376 atoms): 181 to 586 s each on 16 vCPUs (AMD EPYC, Intel Xeon)."]}